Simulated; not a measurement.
{"formula": "SrCuF6", "space_group": "R-3m", "property": "plasma frequency and Fermi velocity", "method": {"name": "r²SCAN", "program": "The DFT code and BoltzTraP2 26.3.1", "known_error": "In our tests on 28 metals, its plasma frequencies missed the measured ones by 13% in the median and were mostly too high, most of all in the magnets Fe and FeSn, at 1.7 and 2.6 times the measured."}, "notes": ["BoltzTraP2 interpolated the bands from 288 irreducible k-points. The sums over the Fermi surface are at 300 K, without spin–orbit coupling. The plasma frequency is Drude's, unscreened. All electrons are taken to have one mean free path λ, which isn't calculated. Correlations that make electrons heavier are left out.", "These are the figures of the magnetic order that is given, and can change much with that order.", "The remaining notes are on the crystal's structure and ground state.", "Without a U, r²SCAN can turn an insulating oxide or halide with moments into a metal.", "r²SCAN can give a metal moments that are too large, or that the real one lacks, and can choose the wrong order."], "caution": "The crystal's structure or ground state is in some doubt; see the notes after the results.", "values": {"plasma_frequency_eV": 1.69, "rms_fermi_velocity_1e5_m_per_s": 2.1, "resistivity_times_mean_free_path_1e-16_ohm_m2": 37.0, "lowest_plasma_frequency_eV": 1.42, "highest_plasma_frequency_eV": 2.13, "resistivity_times_mean_free_path_along_best_axis_1e-16_ohm_m2": 24.6, "resistivity_times_mean_free_path_along_worst_axis_1e-16_ohm_m2": 49.4, "spin_polarisation_of_current_percent": 100}, "structure": {"cell": {"a": 7.161, "c": 6.619}, "sites": [["Sr", "3a", 0, 0, 0], ["Cu", "3b", 0, 0, 0.5], ["F", "18h", 0.1162, 0.8838, 0.6681]], "relaxed_in": "r²SCAN", "starting_structure": "a calculated one from the Alexandria database"}, "ground_state": {"method": "r²SCAN", "program": "dft", "energy_above_hull_meV_per_atom": 0, "magnetic_order": "ferromagnetic", "kind_of_order_is_decided_in_this_method": false}, "notes_on_the_results": {"notes": ["The plasma frequency is 1.42 eV in the ab plane and 2.13 along c, with a root mean square of 1.69.", "The resistivity times λ is 49.4 × 10⁻¹⁶ Ω m² in the ab plane and 24.6 along c, with a harmonic mean of 37.0.", "The mean plasma frequency is 1.69 eV for the majority spin and 0.00 eV for the minority spin, which add in squares. In these sums the two spins have 0.30 and 0.00 states per eV and atom. With one relaxation time, the current's spin polarisation is 100%, in favour of the majority spin.", "The remaining notes are on the crystal's structure and ground state.", "The magnetic order is undecided, since the lowest states are too close to rank with confidence.", "The Cu ions lie on a symmetry axis and, by a rough count from the net moment, may have their d level partly filled. Uniform strains that split it led to no clearly lower state, but no run started from a Jahn–Teller distortion that alternates from ion to ion. So r²SCAN could have missed a gap that needs such a distortion, or an order of the orbitals or charges."]}, "run_times": {"this_property": ["r²SCAN single point with band energies, 3 runs (8 atoms, 1,024 k-points, spin-polarised): from 11 s (bands at 116 k-points) to 23 s (bands at 320 k-points) on 16 vCPUs (AMD EPYC), summing to 51 s.", "BoltzTraP2, band interpolation and Boltzmann transport, 2 runs (8 atoms, 3 bands): 3 s (116 irreducible k-points) and 3 s (288 irreducible k-points) on 4 vCPUs (AMD EPYC).", "Together these used 14 vCPU-minutes."]}}